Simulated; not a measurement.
{"formula": "V2AlC", "space_group": "P6_3/mmc", "property": "relaxed structure and ground state", "method": {"name": "BEEF-vdW", "program": "VASP 6.6.1", "in_general": "The crystal is relaxed with density functional theory in VASP, a plane-wave PAW code, using BEEF-vdW, a nonlocal van der Waals functional that was trained on molecules, solids and surfaces, with spin. DFT starts from a learned potential's guess (PET-MAD or PET-OMat) where that lies near the starting structure, and from the starting structure too where the guess goes far. A few collinear magnetic orders are tried wherever a moment survives, and the relaxation keeps the starting symmetry unless such an order lowers it. All this is at 0 K, for perfectly ordered crystals, without zero-point energy, spin–orbit coupling or a Hubbard U. VASP gives the energies, forces and stresses, and our own optimiser moves the atoms and the cell, with the stress corrected for the finite cutoff."}, "structure": {"cell": {"a": 2.902, "c": 13.144}, "sites": [["V", "4f", "1/3", "2/3", 0.5856], ["Al", "2c", "1/3", "2/3", 0.25], ["C", "2a", 0, 0, 0]], "relaxed_in": "BEEF-vdW", "starting_structure": "a calculated one from the Materials Project", "before_relaxation": {"space_group": "P6_3/mmc", "cell": {"a": 2.888, "c": 13.105}, "sites": [["V", "4f", "1/3", "2/3", 0.5864], ["Al", "2c", "1/3", "2/3", 0.25], ["C", "2a", 0, 0, 0]]}}, "values": {"volume_Å3_per_atom": 11.99, "density_g_per_cm3": 4.88, "formation_energy_eV_per_atom": -0.501, "band_gap_eV": 0.0, "magnetic_order": "none"}, "notes_on_the_results": {"notes": ["Relaxed V₂AlC: space group P6_3/mmc, 8 atoms in the primitive cell, 11.99 Å³ per atom, 4.88 g/cm³", "Neighbours: V has 3 C at 2.02 Å, 3 Al at 2.73 Å and 9 V (3 at 2.81 and 6 at 2.90 Å). Al has 6 V at 2.73 Å and 6 Al at 2.90 Å [anticuboctahedron]. C has 6 V at 2.02 Å [CV₆ octahedron].", "Formation energy: −0.501 eV per atom, from bcc V (space group Im-3m), fcc Al (space group Fm-3m) and graphite (space group P6_3/mmc).", "Magnetism: no moments. No lower state came from starting with parallel or opposed spins.", "Band gap (BEEF-vdW): none, so it is a metal. The density of states at the Fermi level, averaged over about 0.1 eV, is 0.62 per eV per atom."]}, "run_times": {"this_calculation": ["VASP, BEEF-vdW single point, 8 runs (8 atoms): from 36 s (363 k-points, light settings) to 1.8 min (363 k-points, spin-polarised, light settings) on 16 vCPUs, summing to 8.2 min.", "VASP, BEEF-vdW single point, 2 runs (16 atoms, 216 k-points, spin-polarised, light settings): 1.8 to 2.5 min each on 32 vCPUs (AMD EPYC).", "The learned potential PET-OMat, finite-difference Hessian to precondition DFT's relaxation (8 atoms): 15 s on 4 vCPUs (AMD EPYC).", "VASP, BEEF-vdW relaxation (8 atoms, 300 k-points, 4 steps): 2.5 min on 16 vCPUs (AMD EPYC).", "VASP, BEEF-vdW single point with band energies (8 atoms, 588 k-points, bands at 111 k-points): 81 s on 16 vCPUs (Intel Xeon).", "Together these used 5.5 vCPU-hours."]}}